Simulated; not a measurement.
{"formula": "AgBiIn4S8", "space_group": "R3m", "property": "piezoelectric response", "method": {"name": "r²SCAN, from the Berry phases and stresses of strained cells, the Born charges and the vibrations at Γ, at 0 K", "program": "dft", "known_error": "In our tests of r²SCAN on three crystals like wurtzite, d₃₃ was 2 to 20% from the measured one, and a soft crystal's coefficients, or those whose electrons' and atoms' parts largely cancel, can be much further off."}, "notes": ["The coefficients are the independent ones of one domain, in Voigt's notation, with x along a and y in the plane of a and b. e is for a held strain, and d for a free crystal. Both change sign in the inverted crystal.", "The values leave out spin–orbit coupling.", "The remaining notes are on the crystal's structure and ground state.", "r²SCAN puts Cu's and Ag's filled d levels too high, so such a compound's gap is typically 0.6 to 1.1 eV too narrow, and can close."], "structure": {"cell": {"a": 7.782, "c": 19.203}, "sites": [["Ag", "3a", 0, 0, 0], ["Bi", "3a", 0, 0, 0.3663], ["In", "3a", 0, 0, 0.7494], ["In", "9b", 0.1595, 0.8405, 0.2069], ["S", "3a", 0, 0, 0.1308], ["S", "3a", 0, 0, 0.6152], ["S", "9b", 0.1611, 0.8389, 0.4648], ["S", "9b", 0.1732, 0.8268, 0.9487]], "relaxed_in": "r²SCAN", "starting_structure": "a calculated one from the Alexandria database"}, "values": {"largest_longitudinal_e_C_per_m2": 0.18, "largest_longitudinal_d_pC_per_N": 2.9, "largest_shear_d_pC_per_N": 5.4, "size_of_hydrostatic_d_pC_per_N": 0.7, "largest_longitudinal_g_mV_m_per_N": 21.7, "largest_thickness_coupling_k2_percent": 0.2, "largest_shear_thickness_coupling_k2_percent": 0.6, "largest_clamped_film_e31f_C_per_m2": 0.15, "largest_harvesting_figure_GPa": 0.18, "e_C_per_m2": {"e15": -0.11, "e22": 0.11, "e31": -0.08, "e33": 0.03}, "d_pC_per_N": {"d15": -4.5, "d22": 1.5, "d31": -0.9, "d33": 1.1}, "elastic_constants_GPa": {"C11": 98.8, "C12": 52.5, "C13": 49.8, "C33": 104, "C44": 17.6, "C14": 9.0}}, "ground_state": {"method": "r²SCAN", "program": "dft", "energy_above_hull_meV_per_atom": 22, "magnetic_order": "none"}, "notes_on_the_results": {"notes": ["The longitudinal e is largest in size along (x, y, z) = (0.00, −0.91, 0.42), at −0.18 C/m². Of that, −0.10 comes from the electrons with the atoms held, and −0.08 from the atoms' shifts, to which the vibration at 200 cm⁻¹ (77% S and 21% In, by kinetic energy) gives −0.10.", "A plate's most nearly longitudinal thickness vibration has a coupling k² of up to 0.2%, with the plate's normal along (x, y, z) = (0.00, −0.92, 0.39). Along it, the static permittivity with the cell held is 14.9, and the stiffness against stretching is 106 GPa. A shear thickness vibration's k² is up to 0.6%, with the normal along a. Its motion is along (x, y, z) = (0.00, 0.80, 0.59), with an e of 0.15 C/m² in size and a stiffness at zero field of 29.8 GPa. The static permittivity along that normal is 14.1.", "In a film that its substrate holds in the plane, the transverse coefficient e₃₁,f, which is the charge on its faces for a stretch in the plane, is up to 0.15 C/m² in size, with the film's normal along (x, y, z) = (0.00, −0.93, 0.37). With that normal, e₃₁,f is +0.15 C/m² for a stretch along (x, y, z) = (0.00, 0.37, 0.93), against +0.14 for one across that. Of the +0.15, +0.07 comes from the electrons with the atoms held, and +0.08 from the atoms' shifts, to which the vibration at 200 cm⁻¹ (77% S and 21% In, by kinetic energy) gives +0.37. The harvesting figure e₃₁,f²/ε is up to 0.18 GPa, with the normal along (x, y, z) = (0.00, −0.93, 0.36), where the film's relative permittivity is 14.8.", "In size, the largest longitudinal d is 2.9 pC/N, along (x, y, z) = (0.00, −0.90, 0.43). The largest voltage coefficient g of a plate with electrodes on its faces, which is d over the free crystal's permittivity, both along its normal, is 21.7 mV m/N, along (x, y, z) = (0.00, −0.92, 0.39). The largest shear coefficient of any cut is 5.4 pC/N in size, with the field along a, and the shear in a plane that contains the field. The hydrostatic coefficient, which is the polarisation that an equal pressure on all sides gives, is 0.7 pC/N in size. For a field along the polar axis, in whichever sense gives the larger result, the least of the three principal strain coefficients is −0.9 pC/N."]}, "run_times": {"this_property": ["r²SCAN DFPT Γ-point phonons, permittivity and Born charges with their ground state (14 atoms, 5×5×5 k-mesh, 7×7×7 k-mesh for the density and further k-points of its own for the field's response): 4.2 min on 16 vCPUs (Intel Xeon).", "r²SCAN single point with Berry-phase polarisation (14 atoms, 6×6×6 k-mesh): 48 s on 4 vCPUs (Intel Xeon).", "r²SCAN single point with Berry-phase polarisation, 4 runs (14 atoms, 6×6×6 k-mesh): 18 to 35 s each on 16 vCPUs (Intel Xeon), summing to 1.7 min.", "Together these used 97 vCPU-minutes."]}}